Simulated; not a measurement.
{"formula": "Sr4Bi6Se13", "space_group": "P2_1/m", "property": "Bader charges", "method": {"name": "r²SCAN+rVV10, with Bader's analysis of the density", "program": "our DFT code", "known_error": "In our tests on over 100 crystals, our DFT code's and VASP's mean charges of an element differed by 0.01 e in the median, and by about 0.3 e at most, in perchlorates, where our DFT code's match a calculation with all the electrons."}, "notes": ["Sites are numbered by element in the order of the structure's list, and are given only where an element's atoms differ by 0.05 e or more.", "A Bader charge is not an oxidation state: in a salt it's usually smaller, and in an alloy it also counts how the atoms share the space.", "Our own script averages the atoms' charges, and gives any maximum of the density on a bond between two like atoms of a non-metal or metalloid to those atoms.", "The values leave out spin–orbit coupling.", "The remaining notes are on the crystal's structure and ground state.", "The ground state's band edges weren't searched for again with spin–orbit coupling, so its gap with that may be too wide. The ground state's two gaps alone don't show whether spin–orbit coupling has inverted the bands.", "Without spin–orbit coupling, the gap in r²SCAN+rVV10 of a compound of Pb, Bi or Po can be far wider than the real one, as it is in PbTe and Bi₂Te₃.", "With spin–orbit coupling a gap in r²SCAN+rVV10 is usually too narrow, unless the bands are inverted, so it needn't be nearer the real one than the gap without."], "values": {"mean_charges_e": {"Sr": 1.53, "Bi": 1.12, "Se": -0.99}, "charges_of_unlike_sites_e": {"Sr1": 1.5, "Sr2": 1.53, "Sr3": 1.55, "Sr4": 1.54, "Bi1": 1.12, "Bi2": 1.21, "Bi3": 1.08, "Bi4": 1.11, "Bi5": 1.13, "Bi6": 1.09, "Se1": -0.98, "Se2": -1.16, "Se3": -0.92, "Se4": -0.85, "Se5": -1.18, "Se6": -0.97, "Se7": -0.86, "Se8": -0.88, "Se9": -1.12, "Se10": -0.93, "Se11": -0.95, "Se12": -1.15, "Se13": -0.92}, "mean_basin_volumes_Å3": {"Sr": 19.8, "Bi": 24.2, "Se": 34.1}}, "structure": {"cell": {"a": 17.046, "b": 4.228, "c": 18.516, "beta": 90.63}, "sites": [["Sr", "2e", 0.0109, 0.25, 0.2538], ["Sr", "2e", 0.2702, 0.25, 0.3197], ["Sr", "2e", 0.4846, 0.25, 0.1592], ["Sr", "2e", 0.7426, 0.25, 0.2299], ["Bi", "2e", 0.0836, 0.25, 0.9224], ["Bi", "2e", 0.1066, 0.25, 0.5182], ["Bi", "2e", 0.3296, 0.25, 0.978], ["Bi", "2e", 0.5093, 0.25, 0.619], ["Bi", "2e", 0.6873, 0.25, 0.4554], ["Bi", "2e", 0.8264, 0.25, 0.8806], ["Se", "2e", 0.04, 0.25, 0.0901], ["Se", "2e", 0.1169, 0.25, 0.778], ["Se", "2e", 0.2347, 0.25, 0.6266], ["Se", "2e", 0.2809, 0.25, 0.1392], ["Se", "2e", 0.3768, 0.25, 0.8356], ["Se", "2e", 0.3941, 0.25, 0.461], ["Se", "2e", 0.5698, 0.25, 0.9832], ["Se", "2e", 0.5797, 0.25, 0.3216], ["Se", "2e", 0.6059, 0.25, 0.7363], ["Se", "2e", 0.8005, 0.25, 0.0563], ["Se", "2e", 0.8046, 0.25, 0.5622], ["Se", "2e", 0.858, 0.25, 0.7368], ["Se", "2e", 0.9776, 0.25, 0.4123]], "relaxed_in": "r²SCAN+rVV10", "starting_structure": "a measured one from the Crystallography Open Database"}, "ground_state": {"method": "r²SCAN+rVV10", "program": "our DFT code", "energy_above_hull_meV_per_atom": 0, "magnetic_order": "none"}, "run_times": {"this_property": ["Our DFT code, r²SCAN+rVV10 single point with Bader charges (46 atoms, 32 k-points): 90 s on 16 vCPUs (AMD EPYC)."]}}